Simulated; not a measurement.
{"material": "amorphous SiO₂/largely crystalline HfO₂ with an oxide layer of 50% C and 50% Ta", "family": "dipole layers between amorphous silica and largely crystalline hafnia", "design": {"dopant": "Ta", "codopant": "C", "share": 50}, "added_cations_1e14_per_cm2": {"C": 3.63, "Ta": 3.63}, "method": "Learned potentials made this structure. NEP89 quenched the two films, and PET-MAD relaxed them, and then, with every mass set to 25 u, melted the middle of the stack at 5000 K, held it at 3200 K for 4.5 ps, cooled it to 1400 K in 9 ps and then to 100 K, and relaxed it. r²SCAN at 500 eV (PAW, Γ point, dipole correction) then relaxed it for up to 12 steps, towards 0.12 eV/Å. Atoms tagged 0 stayed where the potentials put them, and those tagged 2 moved as one body. The undoped stacks' and crystalline oxides' values were calculated beforehand in the DFT code, with the same PAW files. A threshold shift is the vacuum step of a blank, which is the same stack with a layer of HfO₂, less this stack's. In trials with C alone, no chain of bonds joined the silica to the hafnia in 12 of 16 cells. The shift of such a cell is that of two separate faces with the oxide between them, and not of a bonded gate stack. About half of the carbon was free CO₂.", "check_against_measurements": "This method missed its check: for six elements, differences between mean shifts were 0.32 V off, where 0.25 was allowed and predicting no change gives 0.44. That supports a large change's direction, and not its size. The other quantities are unchecked.", "limits": "There is no silicon channel, gate metal or fixed charge, and the layer was put at the interface by hand. The potentials have no explicit long-range electrostatics. PET-MAD's energies favour large dipoles more than r²SCAN's do, so it probably exaggerates differences between layers. The slab's free faces can set its gap. The melt's height is fixed by an assumed volume for each oxide, which the added thickness mostly repeats.", "note": "This is one small glass. Its step scatters from glass to glass by 0.6 to 1.2 V, depending on the layer, so only the mean of many is a prediction. A state's shares are as the DFT code divides it among the atoms, and another division would give other shares.", "zero_of_the_shifts": "The blank only adds HfO₂ to HfO₂, which should shift nothing, yet its vacuum step lies 0.26 ± 0.05 V from that of the stack with no layer, for an unknown cause. So the zero of these shifts is unsure by about that much, and those from the blank were mostly more negative than the measured ones.", "threshold_shift_of_all_cells_V": {"mean": -0.28, "standard_error": 0.088, "cells": 122, "mean_from_the_stack_with_no_layer": -0.017}, "r2SCAN": {"vacuum_step_hafnia_less_silica_eV": -2.534, "slab_gap_eV": 0.776, "highest_filled_state_shares": {"Si": 0.02, "O": 0.34, "Hf": 0.0, "C": 0.01, "Ta": 0.63}, "lowest_empty_state_shares": {"Si": 0.0, "O": 0.36, "Hf": 0.13, "C": 0.05, "Ta": 0.46}, "threshold_shift_V": 1.142, "largest_force_left_eV_per_angstrom": 6.293, "dopants": {"C": {"effective_coordination_number": 2.45, "oxygen_bond_angstrom": 1.236, "share_of_its_oxygens_on_Si": 0.0, "share_of_its_oxygens_on_Hf": 0.4}, "Ta": {"effective_coordination_number": 4.98, "oxygen_bond_angstrom": 1.972, "share_of_its_oxygens_on_Si": 0.22, "share_of_its_oxygens_on_Hf": 0.5}}, "Si_O_Si_bridges": 45, "oxygens_on_one_Si": 6, "O_O_bonds": 1}, "structure_from_the_learned_potentials": {"cell_angstrom": [10.5, 10.5, 30.0], "elements": "Si O O O O O O O O O Si Si O Si O O O O O Si O O Si Si Si O O Si O O O O O Si Si Si Si O O O Si O Si O O Si O Si O O O O O O O Si Si O O Si O Si Si O O Si O O O O O Si Hf Hf O Hf Hf O O O Hf O Hf O O O O O O O O O O O Hf Hf O O O O O O O O O O O Hf O O O Hf O Hf Hf O Hf O O Hf O Hf Hf O O Hf O O Hf O O Hf Hf O Hf O O O Hf O Hf O O Hf O O C C O O O C Ta Ta O O O Ta Ta O O O O C O O O O O O", "tags": "01001000000011111010000110011010001111010101011010101011001001100001111011121212221222222221112211222112122112121211121212221112211121211112122111111111111111111111111111", "positions_angstrom": [[1.001, 0.464, 6.212], [9.886, 0.395, 10.85], [0.733, 9.462, 5.585], [10.414, 1.648, 5.87], [3.132, 8.62, 12.097], [9.079, 9.995, 8.549], [3.467, 5.588, 7.424], [7.79, 6.24, 5.224], [2.524, 7.428, 5.598], [0.857, 7.606, 7.536], [3.625, 1.691, 6.675], [9.263, 5.832, 5.806], [0.385, 1.41, 8.55], [4.389, 9.509, 11.65], [5.476, 2.816, 12.729], [7.777, 3.927, 12.316], [7.19, 6.48, 11.647], [1.061, 4.887, 7.773], [9.955, 1.445, 13.301], [0.24, 6.236, 8.166], [2.949, 3.075, 7.162], [9.174, 3.035, 7.903], [0.988, 7.881, 5.934], [8.121, 5.195, 11.381], [2.018, 3.638, 11.079], [4.939, 6.402, 5.275], [7.831, 2.153, 5.846], [0.314, 1.127, 11.932], [0.234, 6.431, 9.751], [4.55, 7.909, 7.356], [4.936, 1.833, 10.209], [6.599, 3.22, 7.903], [0.977, 0.293, 7.817], [2.572, 4.368, 8.036], [7.029, 2.705, 12.972], [9.501, 0.896, 9.361], [0.463, 6.244, 11.33], [7.541, 8.91, 10.37], [10.41, 6.859, 5.214], [5.64, 8.555, 12.044], [3.802, 6.824, 6.391], [8.299, 1.994, 9.757], [9.294, 2.764, 6.28], [7.955, 4.674, 9.838], [5.089, 1.95, 6.008], [6.524, 7.77, 10.936], [2.618, 3.927, 9.598], [7.906, 3.385, 8.88], [0.811, 2.538, 11.276], [3.947, 0.714, 7.909], [1.835, 0.8, 15.341], [9.305, 6.053, 7.43], [1.36, 10.452, 12.317], [6.349, 5.993, 7.385], [1.586, 5.102, 11.653], [4.465, 1.976, 11.767], [7.565, 9.588, 8.879], [6.233, 4.165, 5.449], [0.738, 7.696, 11.994], [6.339, 5.727, 5.779], [6.504, 0.295, 8.654], [4.962, 0.556, 9.159], [1.649, 8.876, 12.639], [2.498, 0.951, 5.764], [7.126, 8.416, 7.86], [6.422, 2.822, 6.316], [9.533, 4.225, 5.554], [9.582, 5.624, 11.876], [5.671, 7.181, 9.685], [3.179, 2.916, 11.927], [4.446, 9.79, 10.048], [5.906, 7.376, 8.091], [1.861, 2.866, 20.692], [8.858, 2.761, 20.681], [6.975, 10.348, 17.409], [8.828, 7.01, 24.358], [5.296, 7.876, 20.628], [1.824, 8.264, 22.773], [3.641, 9.281, 21.175], [1.828, 0.29, 22.968], [3.577, 9.676, 23.257], [5.327, 8.264, 22.775], [7.155, 5.406, 19.445], [0.08, 5.86, 24.781], [3.577, 3.054, 24.728], [8.827, 5.538, 22.971], [0.077, 8.3, 24.73], [5.326, 3.014, 22.772], [7.073, 3.052, 24.727], [7.077, 8.303, 24.733], [3.578, 0.613, 24.782], [7.162, 1.566, 20.948], [3.601, 4.097, 20.951], [5.826, 6.835, 18.781], [3.578, 4.425, 23.257], [0.077, 9.675, 23.259], [1.828, 9.445, 19.36], [8.813, 9.427, 19.212], [0.078, 3.052, 24.726], [7.076, 0.613, 24.786], [1.828, 3.015, 22.772], [6.963, 9.412, 20.924], [0.097, 1.638, 20.812], [3.578, 5.863, 24.784], [7.067, 6.817, 20.957], [8.826, 8.265, 22.775], [5.329, 0.289, 22.967], [0.051, 0.132, 19.438], [3.16, 3.198, 17.289], [5.326, 5.539, 22.968], [1.659, 4.261, 19.152], [7.077, 9.675, 23.261], [1.872, 1.512, 19.051], [1.829, 7.01, 24.355], [5.332, 2.755, 20.682], [5.463, 1.15, 19.279], [4.55, 7.805, 17.529], [8.826, 0.288, 22.972], [3.568, 1.602, 20.929], [5.328, 1.76, 24.355], [8.818, 6.617, 19.095], [8.827, 1.761, 24.357], [5.327, 7.01, 24.357], [7.076, 5.864, 24.781], [6.947, 10.352, 15.197], [3.586, 0.14, 19.542], [5.795, 8.805, 16.268], [0.078, 0.613, 24.782], [1.828, 1.762, 24.355], [0.211, 6.869, 20.766], [3.568, 0.342, 17.447], [1.914, 8.018, 20.724], [7.076, 4.426, 23.257], [0.013, 9.372, 21.121], [0.078, 4.426, 23.256], [0.149, 5.034, 15.307], [7.082, 4.12, 21.083], [0.051, 4.168, 21.127], [8.843, 7.995, 20.643], [1.83, 5.54, 22.965], [10.463, 5.385, 19.45], [3.573, 8.304, 24.727], [8.826, 3.014, 22.773], [3.593, 4.78, 18.609], [9.541, 10.018, 15.017], [7.416, 1.108, 12.56], [1.385, 7.604, 17.339], [0.241, 4.005, 15.813], [0.335, 8.061, 16.751], [3.486, 6.874, 20.055], [8.735, 1.355, 19.078], [6.717, 5.068, 15.957], [7.204, 0.25, 19.468], [2.269, 1.552, 17.091], [4.352, 0.469, 12.372], [8.868, 4.118, 19.153], [5.449, 4.074, 19.074], [0.733, 9.757, 15.668], [8.359, 0.842, 14.153], [0.553, 0.246, 17.376], [7.303, 5.052, 16.967], [1.518, 8.74, 14.258], [2.499, 8.199, 17.056], [6.572, 9.84, 16.326], [0.307, 2.976, 16.362], [7.636, 2.554, 14.545], [1.305, 6.643, 18.168], [3.994, 5.965, 17.13], [4.955, 9.132, 19.039], [6.148, 5.1, 14.96]]}, "structure_after_r2SCAN": {"cell_angstrom": [10.5, 10.5, 30.0], "elements": "Si O O O O O O O O O Si Si O Si O O O O O Si O O Si Si Si O O Si O O O O O Si Si Si Si O O O Si O Si O O Si O Si O O O O O O O Si Si O O Si O Si Si O O Si O O O O O Si Hf Hf O Hf Hf O O O Hf O Hf O O O O O O O O O O O Hf Hf O O O O O O O O O O O Hf O O O Hf O Hf Hf O Hf O O Hf O Hf Hf O O Hf O O Hf O O Hf Hf O Hf O O O Hf O Hf O O Hf O O C C O O O C Ta Ta O O O Ta Ta O O O O C O O O O O O", "tags": "01001000000011111010000110011010001111010101011010101011001001100001111011121212221222222221112211222112122112121211121212221112211121211112122111111111111111111111111111", "positions_angstrom": [[1.001, 0.464, 6.212], [9.91, 0.413, 10.828], [0.733, 9.462, 5.585], [10.414, 1.648, 5.87], [3.272, 8.496, 12.193], [9.079, 9.995, 8.549], [3.467, 5.588, 7.424], [7.79, 6.24, 5.224], [2.524, 7.428, 5.598], [0.857, 7.606, 7.536], [3.625, 1.691, 6.675], [9.263, 5.832, 5.806], [0.375, 1.414, 8.526], [4.439, 9.477, 11.67], [5.703, 2.587, 12.86], [7.743, 4.011, 12.373], [7.27, 6.508, 11.626], [1.061, 4.887, 7.773], [10.443, 0.894, 13.377], [0.24, 6.236, 8.166], [2.949, 3.075, 7.162], [9.174, 3.035, 7.903], [0.988, 7.881, 5.934], [8.159, 5.188, 11.399], [2.158, 3.587, 11.101], [4.939, 6.402, 5.275], [7.831, 2.153, 5.846], [0.515, 0.963, 11.839], [0.253, 6.374, 9.745], [4.55, 7.909, 7.356], [4.998, 1.797, 10.247], [6.599, 3.22, 7.903], [0.977, 0.293, 7.817], [2.572, 4.368, 8.036], [7.302, 2.634, 13.073], [9.498, 0.891, 9.363], [0.525, 6.172, 11.316], [7.592, 8.9, 10.35], [10.41, 6.859, 5.214], [5.737, 8.584, 12.046], [3.802, 6.824, 6.391], [8.296, 1.986, 9.733], [9.294, 2.764, 6.28], [7.984, 4.661, 9.848], [5.089, 1.95, 6.008], [6.578, 7.777, 10.932], [2.666, 3.911, 9.587], [7.906, 3.385, 8.88], [1.002, 2.44, 11.32], [3.947, 0.714, 7.909], [2.006, 1.189, 15.172], [9.305, 6.053, 7.43], [1.641, 10.312, 11.788], [6.349, 5.993, 7.385], [1.642, 5.036, 11.647], [4.63, 1.947, 11.841], [7.565, 9.588, 8.879], [6.233, 4.165, 5.449], [0.852, 7.638, 11.906], [6.339, 5.727, 5.779], [6.504, 0.295, 8.654], [4.962, 0.548, 9.177], [1.726, 8.862, 12.487], [2.498, 0.951, 5.764], [7.126, 8.416, 7.86], [6.422, 2.822, 6.316], [9.533, 4.225, 5.554], [9.637, 5.592, 11.872], [5.695, 7.192, 9.688], [3.398, 2.992, 11.948], [4.458, 9.767, 10.058], [5.906, 7.376, 8.091], [2.169, 2.91, 20.525], [9.17, 2.792, 20.502], [7.207, 9.989, 17.502], [9.125, 6.975, 24.204], [5.497, 7.845, 20.428], [2.121, 8.229, 22.62], [3.909, 9.284, 21.035], [2.124, 0.254, 22.815], [3.874, 9.641, 23.104], [5.624, 8.229, 22.622], [7.408, 5.415, 19.277], [0.377, 5.825, 24.628], [3.874, 3.018, 24.575], [9.124, 5.502, 22.818], [0.374, 8.265, 24.577], [5.622, 2.978, 22.619], [7.37, 3.017, 24.574], [7.373, 8.267, 24.58], [3.875, 0.578, 24.628], [7.482, 1.579, 20.807], [3.927, 4.072, 20.895], [5.966, 6.757, 18.642], [3.874, 4.39, 23.104], [0.374, 9.64, 23.106], [2.111, 9.475, 19.196], [9.176, 9.47, 19.132], [0.374, 3.016, 24.573], [7.373, 0.578, 24.633], [2.124, 2.98, 22.619], [7.22, 9.393, 20.736], [0.402, 1.659, 20.667], [3.875, 5.827, 24.631], [7.315, 6.825, 20.79], [9.123, 8.229, 22.622], [5.626, 0.253, 22.814], [0.379, 0.184, 19.268], [3.51, 3.215, 17.193], [5.623, 5.504, 22.815], [2.01, 4.38, 19.054], [7.373, 9.64, 23.108], [2.194, 1.565, 18.935], [2.125, 6.974, 24.202], [5.632, 2.708, 20.539], [5.779, 1.075, 19.157], [4.714, 7.801, 17.249], [9.123, 0.253, 22.819], [3.874, 1.604, 20.771], [5.624, 1.725, 24.202], [9.055, 6.651, 18.953], [9.124, 1.725, 24.204], [5.623, 6.975, 24.204], [7.372, 5.828, 24.628], [6.916, 10.678, 15.407], [3.856, 0.156, 19.335], [5.978, 8.784, 16.063], [0.374, 0.577, 24.629], [2.125, 1.726, 24.202], [0.455, 6.863, 20.632], [3.852, 0.355, 17.262], [2.152, 8.035, 20.555], [7.372, 4.39, 23.104], [0.344, 9.373, 20.992], [0.375, 4.39, 23.103], [-0.32, 4.784, 14.853], [7.389, 4.132, 20.949], [0.351, 4.184, 20.965], [9.104, 7.99, 20.476], [2.127, 5.504, 22.812], [10.764, 5.455, 19.231], [3.87, 8.268, 24.574], [9.123, 2.979, 22.62], [3.939, 4.766, 18.396], [9.271, 9.635, 15.03], [7.937, 1.227, 12.559], [1.527, 7.826, 17.136], [0.109, 4.07, 15.701], [0.525, 8.359, 16.632], [3.701, 6.823, 20.04], [9.064, 1.398, 18.923], [7.169, 5.272, 15.866], [7.552, 0.255, 19.318], [2.56, 1.587, 16.899], [4.367, 0.43, 12.393], [9.169, 4.168, 19.014], [5.761, 4.013, 18.955], [0.602, 10.233, 15.362], [8.688, 0.747, 14.34], [0.864, 0.421, 17.23], [7.592, 4.994, 16.931], [1.358, 9.021, 14.045], [2.729, 8.22, 16.862], [6.699, 9.846, 16.307], [0.631, 3.429, 16.653], [7.892, 2.588, 14.624], [1.399, 6.849, 18.019], [4.223, 5.934, 16.911], [5.025, 9.018, 18.834], [6.777, 5.578, 14.833]]}, "run_times": ["melt and quench of 2 cells with the learned potential PET-MAD, 64 runs (170 atoms): 2,721 to 7,234 s each on 4 vCPUs (AMD EPYC, Intel Xeon).", "r²SCAN relaxation, 125 runs (170 atoms): 143 to 1,451 s each on 16 vCPUs (AMD EPYC, Intel Xeon).", "HSE06 single point, 4 runs (170 atoms): 526 to 774 s each on 16 vCPUs (AMD EPYC, Intel Xeon)."]}